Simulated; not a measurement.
{"fragment": "AlI", "formula": "AlI", "face": "NiAl(110)", "about": "Part of a network of reactions for the thermal atomic layer deposition of NiAl on itself. The slab was cut from the crystal at rev-vdW-DF2's lattice (a = 2.881 Å), and is 6.2 Å thick, with its lowest 50% of atoms held and Al and Ni outermost. In rev-vdW-DF2 it had the lowest surface energy of 8 endings of 5 low-index faces that aren't polar, each in its smallest cell, at chemical potentials midway between those of the film's equilibria with its two neighbouring solids. In rev-vdW-DF2's tests of this slab with Cl, CO and an adatom, a finer k-mesh than the energies' moved an energy of adsorption by up to 0.02 eV (1.2%), a wider cell (where the site was the same) by 0.01 eV (1.1%), and more held layers by 0.04 eV (2.9%), where the percentages are of those energies' mean size.", "method": "Plane-wave PAW DFT. rev-vdW-DF2 made the structures and vibrations, from starts that learned potentials proposed, and r²SCAN+rVV10, optB88-vdW and RPBE are single points on those structures. optB88-vdW is close kin to rev-vdW-DF2, so their agreement shows little, and RPBE has no dispersion, so it binds large fragments too weakly. A star marks what is adsorbed. Each fragment is alone in its cell on a clean face, where a film that grows is crowded and rough. Energies are electronic, with no zero-point energy unless they say so. The slab is Al32Ni32, with its lowest 32 atoms held, in a cell of 0.94 nm² by 22.5 Å, with a dipole correction. Its k-mesh is 2×2 shifted for structures and 3×3 for energies, which are extrapolated from a Gaussian smearing of 0.2 eV. Each energy had a search for lower electronic states. rev-vdW-DF2's also tested for a magnet, and the other methods have spin only where it found one. Free molecules and solids were relaxed in rev-vdW-DF2 too, in cells and meshes of their own, and each method has one cutoff for them and the slab. Atoms count as bonded within 1.22 times the sum of their covalent radii plus 0.1 Å, and hollows of different stacking aren't told apart. Wavenumbers are with the slab held still, so by the reduced mass the stretch of a bond to one of its atoms is too low, by up to about half where that atom is much the lighter.", "search": "The learned potential PET-MAD relaxed 40 starts, which were made by docking it at random sites. It then tried 16 changes to the lowest. Another learned potential relaxed 48 more starts. DFT relaxed 2 of the proposed structures.", "known_errors": ["Against 9 binding energies of H, O and small molecules on Ru, Rh and Ir, derived from measurements, the mean absolute error was 0.33 eV (29% of the mean size) in rev-vdW-DF2, 0.49 (43%) in r²SCAN+rVV10, 0.33 (29%) in optB88-vdW and 0.29 (25%) in RPBE. In rev-vdW-DF2, all of them were too strong. RPBE's error is mostly that of NH₃ and two alkanes, which it binds too weakly or not at all. In rev-vdW-DF2, 7 differences between them of over 0.2 eV (0.61 on average) were 25% off, and 100% had the right sign. So rev-vdW-DF2 missed our pass mark (0.2 eV and 25%, with differences under 50% off and 85% right in sign). Trends between faces are barely tested. No measured case had a halogen, a precursor or a large ligand, or was on Mo or a compound.", "In all 26 whole reactions that were checked against tabulated enthalpies (of metal halides, carbonyls and RuO₄), all four methods put the way from the gaseous precursor to the film too far uphill, by a mean 1.6 to 1.9 eV a molecule (47% to 57% of the mean size). Their spread doesn't show this error, and how it's shared among the steps is unknown.", "A random 75 early fragments were searched again, about three times as hard and from another seed. In rev-vdW-DF2 that found a state over 0.1 eV lower (3% of a mean formation energy) in 6 of them, by at most 0.8 eV. The larger ones among them had had about 50 to 65 starts on PET-MAD, where later ones have 112."], "first_starts_that_became_something_else_on_PET-MAD": {"Al* + I*": 12}, "adsorption_energy_eV": {"reaction": "AlI(g) → AlI*", "rev-vdW-DF2": -2.42, "r²SCAN+rVV10": -2.95, "optB88-vdW": -2.36, "RPBE": -2.05, "range": "0.90 eV, 37% of their mean size (0.59 eV without RPBE)", "signs": "agree"}, "formation_energy_eV": {"reaction": "Al(solid) + HI(g) → AlI* + 0.5 H2(g)", "rev-vdW-DF2": -1.93, "r²SCAN+rVV10": -2.1, "optB88-vdW": -2.04, "RPBE": -1.65, "range": "0.45 eV, 23% of their mean size (0.17 eV without RPBE)", "signs": "agree"}, "desorption": {"about": "Whole, by detailed balance with an ideal gas, assuming that every collision sticks with no barrier, on 15 sites a nm². It may react sooner. The adsorbate's atoms vibrate harmonically on a rigid slab, with imaginary modes and those under 50 cm⁻¹ raised to that, which understates the entropy of what is loosely bound.", "°C": [200, 300, 400], "rev-vdW-DF2_zero_point_change_on_adsorbing_eV": 0.04, "free_energy_of_adsorption_at_10_Pa_eV": {"rev-vdW-DF2": [-1.18, -0.93, -0.69], "r²SCAN+rVV10": [-1.71, -1.47, -1.22], "optB88-vdW": [-1.12, -0.87, -0.62], "RPBE": [-0.81, -0.56, -0.32]}, "log10_rate_constant_per_s": {"rev-vdW-DF2": [-8.8, -4.4, -1.4], "r²SCAN+rVV10": [-14.4, -9.1, -5.4], "optB88-vdW": [-8.1, -3.9, -0.9], "RPBE": [-4.8, -1.2, 1.4], "range": [9.6, 7.9, 6.8], "range_without_RPBE": [6.3, 5.2, 4.5]}}, "in_rev-vdW-DF2": {"bonded": "Al to 2 Al and 2 Ni", "bonds_to_the_slab_Å": {"Al1–Ni(s)": [2.35, 2.35], "Al1–Al(s)": [2.79, 2.79]}, "own_bonds_Å": {"Al1–I2": 2.48}, "bader_charge_e": 0.65, "bader_charges_e": {"Al1": 1.34, "I2": -0.69}, "work_function_eV": {"clean": 4.89, "with_it": 5.0}, "d_band_centre_of_the_bonded_atoms_when_clean_eV": -1.53, "largest_move_of_a_slab_atom_Å": 0.1, "wavenumbers_cm-1": "17 21 99 149 153 438", "structure_Å": "Al1 0.00 0.00 1.76; I2 0.00 -0.01 4.24; Al(s) -1.74 1.23 -0.04; Al(s) 1.74 -1.23 -0.04; Ni(s) -0.82 -1.16 -0.12; Ni(s) 0.82 1.16 -0.12"}, "run_times": ["a search for a fragment's poses with the learned potential PET-MAD (66 atoms): 98 s on 16 vCPUs (AMD EPYC).", "relaxations with a learned potential, and not DFT (66 atoms): 6 s on one shared H100.", "rev-vdW-DF2 relaxation of a slab, 3 runs (64 to 66 atoms): 23 to 109 s each on 16 vCPUs (AMD EPYC).", "rev-vdW-DF2 single point on a slab, with a search for lower electronic states, 3 runs (64 to 66 atoms): 11 to 189 s each on 16 vCPUs (AMD EPYC).", "r²SCAN+rVV10 single point on a slab, with a search for lower electronic states, 2 runs (64 to 66 atoms): 71 to 88 s each on 16 vCPUs (AMD EPYC).", "optB88-vdW single point on a slab, with a search for lower electronic states, 2 runs (64 to 66 atoms): 18 to 55 s each on 16 vCPUs (AMD EPYC).", "RPBE single point on a slab, with a search for lower electronic states, 2 runs (64 to 66 atoms): 17 to 23 s each on 16 vCPUs (AMD EPYC).", "rev-vdW-DF2 force constants of an adsorbate by finite differences in the DFT code (66 atoms): 142 s on 16 vCPUs (AMD EPYC)."]}